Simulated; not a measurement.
{"step": "AlH2* + CuCl* → AlH2Cl* + Cu*", "face": "θ-CuAl₂(001)", "about": "Part of a network of reactions for the thermal atomic layer deposition of CuAl2 on itself. The slab was cut from the crystal at rev-vdW-DF2's lattice (a = 6.044, c = 4.870 Å), and is 7.1 Å thick, with its lowest 55% of atoms held and Al outermost. In rev-vdW-DF2 it had the lowest surface energy of 29 endings of 9 low-index faces that aren't polar, each in its smallest cell, at chemical potentials midway between those of the film's equilibria with its two neighbouring solids. In rev-vdW-DF2's tests of this slab with Cl, CO and an adatom, a finer k-mesh than the energies' moved an energy of adsorption by up to 0.07 eV (5.8%), a wider cell (where the site was the same) by 0.02 eV (1.8%), and more held layers by 0.10 eV (8.0%), where the percentages are of those energies' mean size. The film is taken to be this form of the crystal, though it may grow in another, or be amorphous.", "method": "Plane-wave PAW DFT in our DFT code. rev-vdW-DF2 made the structures and vibrations, from starts that learned potentials proposed, and r²SCAN+rVV10, optB88-vdW and RPBE are single points on those structures. optB88-vdW is close kin to rev-vdW-DF2, so their agreement shows little, and RPBE has no dispersion, so it binds large fragments too weakly. A star marks what is adsorbed. Each fragment is alone in its cell on a clean face, where a film that grows is crowded and rough. Energies are electronic, with no zero-point energy unless they say so. The slab is Al64Cu24, with its lowest 48 atoms held, in a cell of 1.46 nm² by 25 Å, with a dipole correction. Its k-mesh is 3×3 for structures and 3×3 for energies, which are extrapolated from a Gaussian smearing of 0.2 eV. Each energy had a search for lower electronic states. rev-vdW-DF2's also tested for a magnet, and the other methods have spin only where it found one. Wavenumbers are with the slab held still, so by the reduced mass the stretch of a bond to one of its atoms is too low, by up to about half where that atom is much the lighter. Reactants and products are each at their lowest found, and apart, from runs that aren't among those timed here. For a metal complex that any cycle doses, a whole silane, H2, O2, O3 and N2O, that is only among the forms in which it lands from the gas. Atoms count as bonded within 1.22 times the sum of their covalent radii plus 0.1 Å, and hollows of different stacking aren't told apart.", "search": "The learned potential PET-MAD began 18 scans and 40 guesses with the bonds half made, and refined the lowest, which it also tried at 24 other places. Another learned potential climbed from 32 copies of the lowest tops. DFT tried 4 of the lowest paths, and a lower one may exist. Moves between sites and conformers are taken to be faster than the step. One calculator jumped between all these structures, which is the likely cause of any warning on its trajectory's energy.", "known_errors": ["Against 15 barriers of small molecules on Ru, Rh, Ir and NiAl, derived from measurements (three are those of functionals that match molecular beams, one of them RPBE), the mean absolute error was 0.41 eV (46% of the mean size) in rev-vdW-DF2, 0.50 (55%) in r²SCAN+rVV10, 0.35 (39%) in optB88-vdW and 0.16 (18%) in RPBE. On average rev-vdW-DF2 put the 7 from the gas 0.56 eV (77%) too low, the 5 splittings on the surface 0.29 eV (31%) too low and the 3 recombinations 0.28 eV (22%) too high. In rev-vdW-DF2, 29 differences between them of over 0.2 eV (0.87 on average) were 58% off, and 86% had the right sign. So rev-vdW-DF2 missed our pass mark (0.2 eV and 25%, with differences under 50% off and 85% right in sign). RPBE met it. Trends between faces are barely tested. No measured case had a halogen, a precursor or a large ligand, or was on Mo or a silicide.", "In all 26 whole reactions that were checked against tabulated enthalpies (of metal halides, carbonyls and RuO₄), all four methods put the way from the gaseous precursor to the film too far uphill, by a mean 1.6 to 1.9 eV a molecule (47% to 57% of the mean size). Their spread doesn't show this error, and how it's shared among the steps is unknown.", "A random 162 steps were searched again on PET-MAD alone, about three times as hard and from another seed. In rev-vdW-DF2 its top was over 0.1 eV lower (about 14% of a typical barrier) in 24, and that much higher in 11. Only 10 of the lower ones were converged saddles that lead to the products, and those were at most 0.5 eV lower.", "As a test of the program alone, VASP made r²SCAN+rVV10 single points on the same structures for 1099 steps of smaller fragments without spin. Its barriers differed from our DFT code's by a mean 0.004 eV (0.6% of their mean size), and by at most 0.03."], "outcome": "The top is a saddle that was converged on DFT's forces, with a negative curvature along its mode. DFT relaxations from its two sides gave the structures before and after it. Those could stop at 0.05 eV/Å, so either may be a shelf and no true minimum. It's the highest point of a path of several stages, not all of which DFT followed.", "top_above_the_reactants_eV": {"rev-vdW-DF2": 0.33, "r²SCAN+rVV10": 0.24, "optB88-vdW": 0.34, "RPBE": 0.2, "range": "0.14 eV, 50% of their mean size (0.10 eV without RPBE)"}, "reaction_energy_eV": {"rev-vdW-DF2": 0.01, "r²SCAN+rVV10": -0.25, "optB88-vdW": -0.03, "RPBE": 0.03, "range": "0.28 eV, of values near zero (0.26 eV without RPBE)", "signs": "too near zero to tell"}, "rates": {"about": "By transition-state theory, at kT/h over the highest in free energy of the top and the two sides, with no tunnelling, diffusion or count of equivalent paths. Where two fragments meet, a constant is per site, and is to be multiplied by both coverages. The adsorbate's atoms vibrate harmonically on a rigid slab, with imaginary modes and those under 50 cm⁻¹ raised to that, which understates the entropy of what is loosely bound.", "°C": [200, 300, 400], "forward": {"rev-vdW-DF2_zero_point_change_to_the_top_eV": 0.0, "rev-vdW-DF2_prefactor_over_the_top_at_300_°C_per_s": "4.0e+12", "log10_rate_constant_per_s": {"rev-vdW-DF2": [9.1, 9.7, 10.1], "r²SCAN+rVV10": [10.0, 10.5, 10.8], "optB88-vdW": [9.0, 9.6, 10.1], "RPBE": [10.4, 10.8, 11.1], "range": [1.4, 1.2, 1.0], "range_without_RPBE": [1.0, 0.9, 0.7]}}, "backward": {"rev-vdW-DF2_zero_point_change_to_the_top_eV": -0.03, "rev-vdW-DF2_prefactor_over_the_top_at_300_°C_per_s": "2.8e+12", "log10_rate_constant_per_s": {"rev-vdW-DF2": [9.3, 9.9, 10.3], "r²SCAN+rVV10": [7.6, 8.4, 9.1], "optB88-vdW": [8.9, 9.6, 10.0], "RPBE": [10.9, 11.2, 11.4], "range": [3.3, 2.8, 2.3], "range_without_RPBE": [1.7, 1.5, 1.2]}}}, "in_rev-vdW-DF2": {"apart": {"AlH2*": "Al to 4 Al and 1 Cu; H to 1 Al (×2)", "CuCl*": "Cu to 4 Al and 1 Cu; Cl to 1 Al", "AlH2Cl*": "Al to 4 Al and 1 Cu; H to 1 Al (×2)", "Cu*": "Cu to 4 Al and 2 Cu"}, "along_the_path": {"before": {"eV_against_the_top_on_the_structures_mesh": -0.57, "parting_Cu4–Cl5_Å": 2.3, "forming_Al1–Cl5_Å": 4.62, "bonded": "Al to 4 Al and 1 Cu; H to 1 Al (×2); Cu to 3 Al; Cl to 1 Al"}, "top": {"eV_against_the_top_on_the_structures_mesh": 0.0, "parting_Cu4–Cl5_Å": 2.16, "forming_Al1–Cl5_Å": 3.28, "bonded": "Al to 4 Al and 1 Cu; H to 1 Al (×2); Cu to 3 Al"}, "after": {"eV_against_the_top_on_the_structures_mesh": -0.38, "parting_Cu4–Cl5_Å": 2.41, "forming_Al1–Cl5_Å": 2.27, "bonded": "Al to 4 Al and 1 Cu; H to 1 Al (×2); Cu to 3 Al"}}, "at_the_top": {"bonds_to_the_slab_Å": {"Al1–Cu(s)": [2.56], "Al1–Al(s)": [2.71, 2.73, 2.75, 2.83], "H2–Al(s)": [1.81], "H3–Al(s)": [1.81], "Cu4–Al(s)": [2.43, 2.47, 2.59]}, "own_bonds_Å": {"Al1–H2": 1.73, "Al1–H3": 1.73, "Al1–Cu4": 2.43, "Cu4–Cl5": 2.16}, "bader_charge_e": -1.54, "bader_charges_e": {"Al1": 1.57, "H2": -0.82, "H3": -0.82, "Cu4": -0.88, "Cl5": -0.58}, "work_function_eV": {"clean": 4.06, "with_it": 4.95}, "d_band_centre_of_the_bonded_atoms_when_clean_eV": -3.8, "largest_move_of_a_slab_atom_Å": 0.35, "wavenumbers_cm-1": "54i 22 85 111 127 180 201 288 345 508 615 952 1089 1269 1303", "structure_Å": "Al1 0.00 0.00 1.58; H2 1.45 -0.90 1.87; H3 -0.98 -1.40 1.80; Cu4 -0.39 2.38 1.87; Cl5 -0.26 2.17 4.02; Cu(s) 0.10 -0.04 -0.98; Al(s) 1.16 2.07 0.03; Al(s) 2.14 -1.04 0.20; Al(s) -2.00 1.22 0.22; Al(s) -0.94 -2.12 0.14; Al(s) -0.86 4.00 0.07"}}, "doubts": ["Some of these results are doubtful; see the notes after them."], "notes_on_the_results": {"doubts": ["Cu* moves distant atoms of the slab by up to 0.63 Å, so its energy may include a change of the face itself.", "The minimum just before the top, with the reactants side by side, lies 0.25 eV below them apart, so the barrier from there is that much higher."]}, "run_times": ["a search for a fragment's poses with the learned potential PET-MAD (91 atoms): 137 s on 16 vCPUs (AMD EPYC).", "a search for a step's saddles with the learned potential PET-MAD (93 atoms): 1,027 s on 16 vCPUs (AMD EPYC).", "rev-vdW-DF2 search for a saddle and its ends in our DFT code, with the learned potential PET-MAD choosing the steps, 2 runs (93 atoms): 784 to 1,888 s each on 16 vCPUs (AMD EPYC).", "rev-vdW-DF2 relaxation of a slab in our DFT code (88 atoms): 45 s on 16 vCPUs (AMD EPYC).", "rev-vdW-DF2 single point on a slab in our DFT code, with a search for lower electronic states, 3 runs (88 to 93 atoms): 29 to 273 s each on 16 vCPUs (AMD EPYC).", "r²SCAN+rVV10 single point on a slab in our DFT code, with a search for lower electronic states, 2 runs (88 to 93 atoms): 112 to 152 s each on 16 vCPUs (AMD EPYC).", "optB88-vdW single point on a slab in our DFT code, with a search for lower electronic states, 2 runs (88 to 93 atoms): 32 to 49 s each on 16 vCPUs (AMD EPYC).", "RPBE single point on a slab in our DFT code, with a search for lower electronic states, 2 runs (88 to 93 atoms): 34 to 49 s each on 16 vCPUs (AMD EPYC).", "searches for saddles and their ends with a learned potential, and not DFT (93 atoms): 30 s on one shared H100.", "rev-vdW-DF2 force constants of an adsorbate by finite differences in our DFT code (93 atoms): 798 s on 16 vCPUs (AMD EPYC)."]}